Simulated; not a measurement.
{"formula": "Ba2LaAg5S6", "space_group": "C2/m", "property": "surface energy and band edges", "of": {"face": "(3 1 -1)", "termination": "S, with Ag at 0.55 Å beneath it as cut"}, "method": {"name": "r²SCAN on a slab, with HSE06 for the band edges that are marked so", "program": "dft", "known_error": "In our tests on ten faces, ionisation energies were on average 0.4 eV off in HSE06 and 0.8 in r²SCAN, and up to 1.1 and 1.7 too low (MgO), and seven faces' affinities 0.3 and 0.4 eV off on average, and up to 0.9 and 1.2; the surface energy is untested."}, "notes": ["The band edges are the crystal's own, and leave out the face's states in the gap.", "The cut breaks 5.5 Ag–S (2.60 to 2.93 Å), 5.5 Ba–S (3.19 to 3.29 Å) and 1.8 La–S (2.92 Å) bonds per nm², besides 1.8 Ag–Ag (2.98 Å) and 1.8 Ag–La (3.53 Å) contacts, for the two new faces together.", "The slab is bare and stoichiometric. A learned potential (PET-OMat) chose its cut and starting positions, from which r²SCAN relaxed it, with its middle held. A reconstruction may have been missed.", "The remaining notes are on the crystal's structure and ground state.", "r²SCAN puts Cu's and Ag's filled d levels too high, so such a compound's gap is typically 0.6 to 1.1 eV too narrow, and can close."], "values": {"surface_energy_J_per_m2": 0.45, "ionisation_energy_eV": 4.76, "electron_affinity_eV": 3.06, "ionisation_energy_hse06_eV": 5.18, "electron_affinity_hse06_eV": 2.93, "gap_at_face_eV": 1.6, "filled_surface_states_above_valence_top_eV": 0.1, "tensile_surface_stress_averaged_over_directions_N_per_m": 0.2, "outer_atoms_move_out_from_slab_middle_A": {"S": -0.08}}, "structure": {"cell": {"a": 14.033, "b": 4.266, "c": 11.261, "beta": 94.75}, "sites": [["Ag", "2a", 0, 0, 0], ["Ag", "4i", 0.0195, 0, 0.2533], ["Ag", "4i", 0.3563, 0, 0.0358], ["Ba", "4i", 0.251, 0, 0.709], ["La", "2d", 0, 0.5, 0.5], ["S", "4i", 0.1322, 0, 0.4477], ["S", "4i", 0.1581, 0, 0.0996], ["S", "4i", 0.414, 0, 0.2574]], "relaxed_in": "r²SCAN", "starting_structure": "a measured one from the Crystallography Open Database", "slab": {"atoms": 84, "thickness_A": 18.5, "surface_cell": {"a": 9.5, "b": 12.04, "gamma": 107.2}}}, "ground_state": {"method": "r²SCAN", "program": "dft", "energy_above_hull_meV_per_atom": 0, "magnetic_order": "none"}, "run_times": {"this_property": ["The learned potential PET-OMat, first guess at the structure, which DFT may not use (14 atoms): 10 s on 4 vCPUs (AMD EPYC).", "The learned potential PET-OMat, screening and relaxations of candidate slabs, 4 runs (at most 128 atoms): from 46 s (1 face) to 9.4 min (16 faces) on 16 vCPUs (AMD EPYC), summing to 13 min.", "r²SCAN relaxation in a fixed cell, 6 runs (4 k-points, cell with vacuum): from 27 s (42 atoms, 5 steps) to 1.7 min (112 atoms, 5 steps) on 16 vCPUs (AMD EPYC), summing to 5.6 min.", "r²SCAN single point, 12 runs: from 12 s (28 atoms, 3×3×3 k-mesh) to 2.5 min (56 atoms, 56 k-points, cell with vacuum) on 16 vCPUs (AMD EPYC), summing to 10 min.", "r²SCAN single point, 4 runs: from 18 s (14 atoms, 48 k-points) to 37 s (42 atoms, 3 k-points, cell with vacuum) on 4 vCPUs (AMD EPYC), summing to 95 s.", "r²SCAN single point with band energies, 3 runs (cell with vacuum): from 2.1 min (70 atoms, 10 k-points, bands at 21 k-points) to 3.6 min (112 atoms, 4 k-points, bands at 14 k-points) on 16 vCPUs (AMD EPYC), summing to 7.8 min.", "r²SCAN single point with band energies, 2 runs (14 atoms, bands at 1 k-point): 10 s (24 k-points) and 12 s (36 k-points) on 4 vCPUs (AMD EPYC).", "HSE06 single point with band energies (14 atoms, 36 k-points, bands at 2 k-points): 31 s on 16 vCPUs (AMD EPYC).", "HSE06 single point, 3 runs (cell with vacuum): from 62 s (42 atoms, 3 k-points) to 2.8 min (70 atoms, 2 k-points) on 16 vCPUs (AMD EPYC), summing to 5.5 min.", "Together these used 11 vCPU-hours.", "These runs were for 4 cuts of its faces together."]}}